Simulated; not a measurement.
{"formula": "LaPd4Ga6", "space_group": "P-6m2", "property": "electric field gradients and quadrupole couplings", "method": {"name": "r²SCAN", "program": "our DFT code", "known_error": "In our tests on 74 crystals, 83 quadrupole couplings of various elements lay typically 10% from the measured ones, and within 25% four times in five, though small ones can be far off."}, "notes": ["The gradients are for atoms at rest. Vzz is the tensor's principal value of largest size. A coupling is the size of eQVzz/h, for the isotope's tabulated quadrupole moment Q (Stone, IAEA, INDC(NDS)-0833, 2021). A site's number counts its element's sites in the structure's order."], "caution": "Some of these results are doubtful; see the notes after them.", "structure": {"cell": {"a": 7.299, "c": 4.113}, "sites": [["La", "1a", 0, 0, 0], ["Pd", "1c", "1/3", "2/3", 0], ["Pd", "3k", 0.7966, 0.2034, 0.5], ["Ga", "3j", 0.5357, 0.4643, 0], ["Ga", "3k", 0.2008, 0.7992, 0.5]], "relaxed_in": "r²SCAN", "starting_structure": "a calculated one from the Alexandria database"}, "values": {"sites": {"La": {"Vzz_1e21_V_per_m2": -7.88, "asymmetry": 0.0, "isotope": "139La", "quadrupole_coupling_size_MHz": 39.3, "highest_NQR_line_MHz": 8.41}, "Pd1": {"Vzz_1e21_V_per_m2": -4.2, "asymmetry": 0.0, "isotope": "105Pd", "quadrupole_coupling_size_MHz": 67.1, "highest_NQR_line_MHz": 20.1}, "Pd2": {"Vzz_1e21_V_per_m2": -2.43, "asymmetry": 0.68, "isotope": "105Pd", "quadrupole_coupling_size_MHz": 38.8, "highest_NQR_line_MHz": 10.8}, "Ga1": {"Vzz_1e21_V_per_m2": -2.73, "asymmetry": 0.17, "Vzz_axis": "along c", "isotope": "69Ga", "quadrupole_coupling_size_MHz": 11.3, "highest_NQR_line_MHz": 5.68}, "Ga2": {"Vzz_1e21_V_per_m2": -2.03, "asymmetry": 0.5, "Vzz_axis": "at right angles to c", "isotope": "69Ga", "quadrupole_coupling_size_MHz": 8.41, "highest_NQR_line_MHz": 4.38}}}, "ground_state": {"method": "r²SCAN", "program": "our DFT code", "energy_above_hull_meV_per_atom": 55, "magnetic_order": "none"}, "notes_on_the_results": {"notes": ["By Löwdin's projections, Ga1's p orbital along the axis of Vzz holds 0.74 electrons, and the two across it 0.69 each on average; Ga2's p orbital along the axis of Vzz holds 0.73 electrons, and the two across it 0.68 each on average. These counts move charge from anions to cations, so they compare only between sites with like neighbours, and to about 0.03 electron. In our tests an imbalance of under 0.2 electron followed the gradient poorly.", "The gradient at Pd1 and Pd2 is what is left of large parts that cancel. In our repeats of gradients over 0.3 × 10²¹ V/m² that passed our other checks, our DFT code's and VASP's sizes differed by over a quarter at 3 of 36 sites of Pd and 12 of 55 of Pt.", "At La, Pd1 and Pd2, a coarser mesh of k-points may change the gradient by up to a quarter, or by 0.04 × 10²¹ V/m² where it is small."]}, "run_times": {"this_property": ["Our DFT code, r²SCAN single point with electric field gradients (11 atoms, 1,296 k-points): 20 s on 16 vCPUs (AMD EPYC).", "Our DFT code, r²SCAN single point with electric field gradients (11 atoms, 588 k-points): 33 s on 4 vCPUs (AMD EPYC).", "Our DFT code, r²SCAN single point (11 atoms, 588 k-points): 40 s on 4 vCPUs (AMD EPYC).", "Together these used 10 vCPU-minutes."]}}